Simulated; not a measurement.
{"formula": "ZnGa2O4", "space_group": "Fd-3m", "property": "doping limits", "method": {"name": "r²SCAN supercells of the charged native defects, at one k-point, corrected for their size, and set against HSE06's band edges", "program": "VASP 6.6.1, with our DFT code for the band edges and the permittivity, and pydefect 0.10.1 for the correction", "known_error": "Where two crystals' limits differed by 0.75 eV or more, the one with the lower value had reached the higher measured carrier density in 26 of 26 p-type pairs, mostly against three oxides, and 36 of 47 n-type ones, and in wide gaps the limits can be too hopeful by 0.7 eV or more."}, "notes": ["The limits are from vacancies of Zn, Ga and O; interstitial Zn, Ga and O; the antisites O on Zn, O on Ga, Zn on O, Ga on O, Ga on Zn and Zn on Ga. Net charges are in brackets, with any spin. With its electrons paired, each is taken at its usual charges, or, if it has none, at growing charges of both signs, up to one that is too great for it, and beyond 4 only as far as its ions' full charges lead. Unpaired electrons are tried where one of those states has a level for them. A listed state needn't be the defect's stable one anywhere in the gap, and at a high charge may include carriers that the host traps beside it. The supercell has 84 atoms, and its images lie 10.2 Å apart. There, at one mean-value k-point, away from Γ, VASP relaxed 76 defect structures with PBEsol, and then, with r²SCAN, each defect's best at each charge that it held. A relaxation stops, often at its first step in the second functional, once it is predicted to gain under 4 meV more in the first or 8 meV in the second, and that gain is counted. One that runs out of steps may have up to 50 meV left. The size correction (after Kumagai and Oba) uses a static permittivity of 10.5.", "A limit is the Fermi level at which the first of these native defects costs nothing, and says nothing of whether a dopant dissolves or is shallow.", "The remaining notes are on the crystal's structure and ground state.", "The gap in r²SCAN is typically 20 to 30% too narrow, by our tests."], "caution": "Some of these results are doubtful; see the notes after them.", "structure": {"origin_choice": 2, "cell": {"a": 8.328}, "sites": [["Zn", "8a", 0.125, 0.125, 0.125], ["Ga", "16d", 0.5, 0.5, 0.5], ["O", "32e", 0.2616, 0.2616, 0.2616]], "relaxed_in": "r²SCAN", "starting_structure": "a calculated one from the Materials Project"}, "values": {"host_band_gap_eV": 4.4, "p_type_limit_above_valence_band_eV": 2.04, "n_type_limit_below_conduction_band_eV": -0.42, "growth_for_these_limits": "the best for each doping"}, "ground_state": {"method": "r²SCAN", "program": "our DFT code", "energy_above_hull_meV_per_atom": 0, "magnetic_order": "none"}, "notes_on_the_results": {"notes": ["Aligned by the mean electrostatic potential, HSE06's valence-band top lies 0.85 eV below r²SCAN's, and its conduction-band bottom 0.32 eV above r²SCAN's, whose gap is 3.23 eV with the supercell's settings. The chemical potentials are bounded by the crystal's competing phases, calculated in our DFT code with r²SCAN at 0 K, and by O₂ at 1000 K and 1 bar, with free energies from CODATA and the NIST-JANAF tables. Any lower form of its own formula is ignored.", "p-type limit: 2.04 eV, counted from the valence-band top into the gap. With the Fermi level there, Ga on Zn (+) costs nothing. This is in the growth that favours p-type doping most, with chemical potentials, counted from the elements at 0 K, of −2.17 eV for Zn, −3.76 eV for Ga and −1.10 eV for O, in equilibrium with O₂ gas at 1000 K and 1 bar and solid ZnO from the Materials Project.", "In that growth, with the Fermi level at the valence-band top, the formation energies, in the order in which the donors would pin it, are −2.04 eV for Ga on Zn (+), −1.77 eV for the O vacancy (2+), −2.00 eV for Zn on O (4+), −1.36 eV for interstitial Ga (3+), −0.84 eV for interstitial Zn (2+), −2.00 eV for Ga on O (5+), −0.13 eV for Ga on O (4+, spin 1/2), −0.03 eV for Zn on O (3+, spin 1/2), 0.83 eV for Ga on O (3+), 1.62 eV for Zn on O (2+), 2.32 eV for interstitial Ga (2+, spin 1/2), 1.26 eV for the O vacancy (+, spin 1/2), 4.17 eV for O on Zn (2+), 5.23 eV for Ga on O (2+, spin 1/2), 4.90 eV for O on Zn (+, spin 1/2), 5.78 eV for interstitial Ga (+), 6.05 eV for O on Ga (+, spin 1) and 8.40 eV for Ga on O (+). Ga on Zn (+) has 4 O at 1.88 Å, where Zn had 4 O at 1.97 Å.", "n-type limit: −0.42 eV, counted from the conduction-band bottom into the gap, and so inside the band. Only with the Fermi level there would Zn on Ga (−) cost nothing. In a gap this wide, the error in that edge leaves it open whether n-type doping is hindered. This is in the growth that favours n-type doping most, with chemical potentials, counted from the elements at 0 K, of −0.29 eV for Zn, −0.18 eV for Ga and −3.36 eV for O, in equilibrium with solid Ga₂O₃ from the Materials Project and solid GaO from our own calculations. The limit depends on how stable solid GaO really is, for which only a predicted structure was used.", "In that growth, with the Fermi level at the conduction-band bottom, the formation energies, in the order in which the acceptors would pin it, are 0.42 eV for Zn on Ga (−), 1.40 eV for the Zn vacancy (2−), 2.44 eV for the Ga vacancy (3−), 8.75 eV for O on Ga (5−), 8.65 eV for O on Ga (4−, spin 1/2), 4.42 eV for the Ga vacancy (2−, spin 1/2), 5.41 eV for interstitial O (2−), 8.23 eV for O on Ga (3−), 8.52 eV for Ga on O (3−), 11.40 eV for Zn on O (4−), 9.70 eV for Zn on O (3−, spin 1/2), 6.93 eV for O on Zn (2−), 7.51 eV for Ga on O (2−, spin 1/2), 8.19 eV for Zn on O (2−), 9.08 eV for O on Ga (2−, spin 1/2), 4.95 eV for the Zn vacancy (−, spin 1/2), 5.46 eV for interstitial O (−, spin 1/2), 6.89 eV for Ga on O (−), 7.18 eV for Zn on O (−, spin 1/2), 8.44 eV for O on Zn (−, spin 1/2) and 10.78 eV for O on Ga (−). Where a defect costs more at a greater charge, by these energies it never takes that charge with the Fermi level in the gap. Zn on Ga (−) has 6 O at 2.09 Å, where Ga had 6 O at 1.99 Å.", "HSE06 often falls short in a gap this wide. DD-RSH-CAM, a hybrid whose exact exchange follows the crystal's screening in r²SCAN, puts the band edges 5.8 eV apart, by our DFT code and without spin–orbit coupling. In oxides that is often 0.5 eV or more too wide. With its edges in place of HSE06's, the same defects would give a p-type limit of 3.18 eV and an n-type limit of −0.12 eV. In our tests on four oxides and nitrides, published n-type limits lay within about 0.2 eV of DD-RSH-CAM's, and three p-type ones between the two hybrids'.", "O on Zn (4+), O on Zn (3+), O on Ga (3+) and O on Ga (2+) are left out, since each doesn't hold that charge here, and takes electrons from the valence band or from distant atoms. O on Zn (4−), O on Zn (3−) and Ga on Zn (−) are left out, since each doesn't hold that charge here, and gives electrons to the conduction band or to distant atoms. Whether a defect holds a charge was tested only in PBEsol or r²SCAN, so a state that is left out might be held with the Fermi level between r²SCAN's band edge and HSE06's. The n-type limit lies beyond r²SCAN's own band edge, so such a state could pin the Fermi level sooner. A hole or an electron in a wide orbital that is made of a band's own states is taken to move with that band's edge from r²SCAN to HSE06. The formation energies above include that change, which is 0.32 eV for interstitial Ga (2+, spin 1/2), 0.32 eV for Ga on O (2+, spin 1/2) and 0.85 eV for the Zn vacancy (−, spin 1/2).", "The remaining notes are on the crystal's structure and ground state.", "Learned potentials relaxed some other structures of this formula and put them higher, and DFT didn't calculate them, so one may still be lower."]}, "run_times": {"this_property": ["Our DFT code, r²SCAN single point (14 atoms, 4×4×4 k-mesh): 5 s on 4 vCPUs (Intel Xeon Platinum 8259CL).", "Our DFT code, HSE06 single point with band energies (14 atoms, 4×4×4 k-mesh, bands at 1 k-point): 22 s on 16 vCPUs (AMD EPYC).", "Our DFT code, r²SCAN single point with band energies (14 atoms, 5×5×5 k-mesh, bands at 4 k-points): 6 s on 4 vCPUs (AMD EPYC).", "Our DFT code, r²SCAN DFPT Γ-point phonons, permittivity and Born charges with their ground state (14 atoms, 4×4×4 k-mesh, 4×4×4 k-mesh for the density and further k-points of its own for the field's response): 13 s on 16 vCPUs (AMD EPYC).", "pydefect, finite-size charge corrections, 116 runs: 2 to 3 s each on 4 vCPUs, summing to 4.0 min.", "Our DFT code, r²SCAN DFPT permittivity and Born charges with their ground state (14 atoms, 4×4×4 k-mesh, 4×4×4 k-mesh for the density and further k-points of its own for the field's response): 36 s on 4 vCPUs (AMD EPYC 7R43).", "Our DFT code, RPA@r²SCAN dielectric matrix at one q-point with its ground state (14 atoms, 4 k-points, 1,296 empty bands, 150 eV screening cutoff): 13 s on 16 vCPUs (AMD EPYC).", "Our DFT code, DD-RSH-CAM single point (14 atoms, 4×4×4 k-mesh): 22 s on 16 vCPUs (AMD EPYC).", "Our DFT code, DD-RSH-CAM's screened stand-in single point with band energies (14 atoms, 4×4×4 k-mesh, bands at 1 k-point): 24 s on 16 vCPUs (AMD EPYC).", "Its runs, timed or not, include those on the perfect crystal, and any on an element, but not those behind its hull of competing phases."]}}